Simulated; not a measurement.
{"subject": "Diffusion of one P adatom on bare WC(0001), ending in W", "series": ["Adatoms on bare WC(0001), ending in W, in which the adatom changes", "P adatoms on bare faces of compounds and semiconductors, in which the substrate changes"], "substrate": "The cell has W₄₈C₃₆ and one adatom, in 10.07 × 10.07 Å at 120°, and is 24.0 Å high. The slab was cut from the bulk crystal, with 7 atomic layers, and W outermost on both sides. The lowest 3 are held at the bulk's places. Its lattice constants are r²SCAN+rVV10's. The clean slab was relaxed in each semilocal method, also from one random shake, which found nothing lower by over 0.02 eV.", "method": {"r²SCAN+rVV10": "Plane-wave PAW in the DFT code, with a cutoff of 450 eV (the middle of a smooth one), 3 × 3 k-points centred on Γ, Gaussian smearing of 0.15 eV extrapolated to zero, and a dipole correction. Sites and saddles were run without spin, unless a test of each found a lower magnetic state. Each site and saddle is converged to 0.03 eV/Å on DFT's own forces, and each saddle's DFT curvature along its path is negative or nearly zero, unless a doubt says otherwise. Forces had an SCF tolerance of 1e-6 eV an atom, which is looser than the default. Each energy had the default, and the program's search for lower electronic states.", "rev-vdW-DF2": "Converged in the same way in the same cell, with a cutoff of 420 eV. Its points began at r²SCAN+rVV10's, and it had no search of its own for other sites or paths.", "RPBE": "Converged in the same way in the same cell, with a cutoff of 420 eV. Its points began at r²SCAN+rVV10's, and it had no search of its own for other sites or paths.", "search": "The learned potential PET-MAD-S v1.6.0, corrected to this case's 13 r²SCAN+rVV10 points, proposed the structures. From 6 unlike places it found 1 site and traced 1 path between sites. Exchange with the surface's atoms isn't covered. Every energy here is DFT's, but which sites a saddle joins, and the stability of each point in other directions, rest on that corrected potential.", "left_out": "The energies have no zero-point or thermal part, and no spin–orbit coupling. The cell is neutral, and the surface has no defects but those named."}, "known_errors": ["Against 87 measured barriers on flat faces, mostly of metals, r²SCAN+rVV10's median error is 26% (0.08 eV), more often too high than too low, which misses our mark of 20%. Between cases that share an adatom or a substrate and differ by over 0.1 eV, it has the right order in 169 of 186 pairs, with a mean error of 47% of the mean difference. The measurements have errors too, and those of different laboratories sometimes differ severalfold. Only 9 of them aren't on metals (Ge(001), Si(001), TiO2(110), graphene), and there the median error is 31% (0.09 eV), or 26% in PBEsol.", "Against 26 measured adsorption energies of metal atoms, nearly all on metals, r²SCAN+rVV10's median error is 26% (0.53 eV; always guessing the measured median gives 15%), and it binds too strongly in 21. That misses our mark of 10%.", "A harder search from other starts, begun on another potential, was made for 19 random cases of this sort (4 slower ones, on the less symmetric faces above all, had not ended, and may do worse). It changed 1 of 18 barriers by over 0.03 eV (+0.12 eV), and 3 more had a value in only one of the searches. Rearranged structures are only met by chance, and it met one over 0.1 eV below the usual search's lowest in 4 of those cases. In one its lowest site was 0.1 eV (3%) lower.", "Thicker or wider slabs of this sort weren't tried with an adatom."], "meanings": "An adsorption energy is from the clean slab and the free atom, and is negative where the atom binds. A barrier for hopping is the highest saddle on the lowest route that was found from the adatom's lowest site to a copy of it, less that site's energy. A structure counts as rearranged, and not as a site, if an atom of the slab has left its place, or if the adatom lies over 2 Å below where it would touch the slab from above (by covalent radii).", "energies_eV": {"barrier for hopping, in the easiest direction": {"r²SCAN+rVV10": 0.615, "rev-vdW-DF2": 0.698, "RPBE": 0.62}, "adsorption energy": {"r²SCAN+rVV10": -5.789, "rev-vdW-DF2": -5.826, "RPBE": -5.183}}, "agreement_between_methods": ["The barrier for hopping spans 0.083 eV among these 3 methods, or 13% of their mean size.", "The adsorption energy spans 0.643 eV among these 3 methods, or 11% of their mean size.", "They agree on the sign of each energy that more than one of them gives."], "rates_per_second": {"about": "At 25, 100, 250 and 400 °C, for crossing one copy of that saddle from the site that its barrier counts from, by transition-state theory with no tunnelling or recrossing. Every method takes r²SCAN+rVV10's prefactors, which treat the adatom alone, on a held slab, as a quantum harmonic oscillator. The prefactors haven't been checked against measurements, and an error of 0.1 eV in a barrier changes a rate 49-fold at 25 °C and 5.6-fold at 400 °C.", "hopping, in the easiest direction": {"prefactor": "3.3e12, 3.3e12, 3.3e12, 3.3e12 (from vibrations of 5.0, 5.0 and 11.1 THz at the site, and 6.8 and 12.1 THz across the saddle)", "r²SCAN+rVV10": "1.3e2, 1.6e4, 3.9e6, 8.3e7", "rev-vdW-DF2": "5.2e0, 1.2e3, 6.2e5, 2.0e7", "RPBE": "1.1e2, 1.4e4, 3.5e6, 7.6e7", "fastest_over_slowest": "25, 13, 6.3, 4.2"}}, "routes_in_r²SCAN+rVV10": {"barrier for hopping, in the easiest direction": "Routes of this height span the whole plane. On the corrected potential one of them has 1 move, of 2.9 Å, and advances by (2.5, -1.4) Å."}, "sites_and_saddles_in_r²SCAN+rVV10": {"lowest site": {"nearest_neighbours_A": "3 W at 2.44", "height_over_the_clean_slab's_outermost_atom_A": 1.76, "most_displaced_atom_of_the_slab": "W, by 0.06 Å", "adatom's_Bader_charge_e": -0.81, "adatom's_Hirshfeld_moment_muB": 0.0, "change_in_the_work_function_eV": 0.21, "atoms_around_the_adatom_A": "P 0.00 0.00 0.00; W 0.86 1.50 -1.72; W 0.86 -1.50 -1.72; W -1.73 0.00 -1.72; C 0.00 0.00 -3.08; W 3.38 0.00 -1.76; W -1.69 2.93 -1.76; W -1.69 -2.93 -1.76"}, "saddle of the hop": {"energy_over_the_lowest_site_eV": 0.615, "nearest_neighbours_A": "1 W at 2.31, 2 W at 2.61", "height_over_the_clean_slab's_outermost_atom_A": 1.86, "most_displaced_atom_of_the_slab": "W, by 0.07 Å", "adatom's_Bader_charge_e": -0.82, "adatom's_Hirshfeld_moment_muB": 0.0, "change_in_the_work_function_eV": 0.09, "adatom's_rough_share_of_the_motion_along_the_path": 0.89, "atoms_around_the_adatom_A": "P 0.00 0.00 0.00; W -0.71 -1.23 -1.82; W -0.65 1.75 -1.82; W 1.84 0.32 -1.82; C -1.52 0.27 -3.19; C 0.99 -1.18 -3.19; W -3.24 0.27 -1.85; W 1.86 -2.67 -1.85; C 1.00 1.72 -3.21; W 1.84 3.19 -1.89"}}, "clean_surface": {"work_function_eV": {"r²SCAN+rVV10": 5.18, "rev-vdW-DF2": 5.11, "RPBE": 4.81}, "top_layer's_d_band_centre_from_the_Fermi_level_eV": {"r²SCAN+rVV10": {"W": 0.45}}}, "free_atom": {"moment_muB": {"r²SCAN+rVV10": 3.0, "rev-vdW-DF2": 3.0, "RPBE": 3.0}}, "run_times": ["r²SCAN+rVV10 relaxation of a clean slab (84 atoms): 477 s on 16 vCPUs (Intel Xeon).", "search for sites and paths on the learned potential PET-MAD-S v1.6.0 (85 atoms): 116 s on 8 vCPUs (AMD EPYC).", "r²SCAN+rVV10 single points that steer the search in the DFT code, 2 runs (85 atoms): 12 to 15 s each on one H100.", "search for sites and paths on the learned potential PET-MAD-S v1.6.0, corrected to the DFT points so far, 3 runs (85 atoms): 98 to 175 s each on 8 vCPUs (AMD EPYC, Intel Xeon).", "r²SCAN+rVV10 points that settle a minimum, and its search for lower states, in the DFT code (85 atoms): 51 s on one H100.", "r²SCAN+rVV10 points that settle a saddle, and its search for lower states, in the DFT code (85 atoms): 75 s on one H100.", "r²SCAN+rVV10 single point of a clean slab, with the search for lower states, in the DFT code (84 atoms): 567 s on 16 vCPUs (AMD EPYC).", "r²SCAN+rVV10 states of a free atom in the DFT code (1 atoms): 36 s on 8 vCPUs (AMD EPYC).", "r²SCAN+rVV10 single points for the adatom's vibrations in the DFT code, 2 runs (85 atoms): 19 to 25 s each on one H100.", "rev-vdW-DF2 relaxation of a clean slab, 2 runs (84 atoms): 36 to 369 s each on 16 vCPUs (AMD EPYC).", "rev-vdW-DF2 single point of a clean slab, with the search for lower states, in the DFT code (84 atoms): 295 s on 16 vCPUs (AMD EPYC).", "rev-vdW-DF2 states of a free atom in the DFT code (1 atoms): 26 s on 8 vCPUs (AMD EPYC).", "rev-vdW-DF2 points that settle a minimum, and its search for lower states, in the DFT code (85 atoms): 39 s on one H100.", "rev-vdW-DF2 points that settle a saddle, and its search for lower states, in the DFT code (85 atoms): 41 s on one H100.", "RPBE relaxation of a clean slab, 2 runs (84 atoms): 22 to 275 s each on 16 vCPUs (AMD EPYC).", "RPBE single point of a clean slab, with the search for lower states, in the DFT code (84 atoms): 259 s on 16 vCPUs (AMD EPYC).", "RPBE states of a free atom in the DFT code (1 atoms): 13 s on 8 vCPUs (AMD EPYC).", "RPBE points that settle a minimum, and its search for lower states, in the DFT code (85 atoms): 37 s on one H100.", "RPBE points that settle a saddle, and its search for lower states, in the DFT code (85 atoms): 34 s on one H100."]}